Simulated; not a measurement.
{"film": "amorphous InGaZnO₄ of low density (5.53 g/cm³)", "defect": "one H in an oxygen vacancy", "method": "Plane-wave PAW DFT in VASP 6.6.1, with the potentials In_d, Ga_d_GW, Zn, O and H, at 450 eV, in a periodic amorphous cell of about 72 metal atoms, made self-consistent at the one k-point (¼, ¼, ¼). Each run begins with a rough one in PBEsol, which in a charged cell gives a BRMIX warning, as it starts from neutral atoms. Every run is a single point at a structure that r²SCAN relaxed in our DFT code, in a cell that a learned potential had quenched. A defect's structure is a minimum from a search about one site. It needn't be the lowest there, nor its charge the stable one. The cell has one defect for about 100 O, and a uniform background cancels any charge. Its O are matched to the perfect film's by the least movement, which also names any vacant site, and a distance from the defect is from the nearest of that site and its H. r²SCAN and LAK are meta-GGAs, and HSE06 is a screened hybrid. A shift is a core electron's binding energy, as XPS sees it, less its element's mean in the perfect cell. An initial-state shift has no hole, and is that of the depth of r²SCAN's 1s level, for the metals too. A shift with the hole comes from the cost in total energy of taking an electron from one atom's O 1s, In 3d, Ga 2p or Zn 2p shell and out of the cell, while the valence electrons relax, without spin, and the atoms and the other core electrons are held. That cost less the 1s level's depth is set against its mean over eight O, or two atoms of that metal, drawn at random from the perfect cell, and the difference is added to the initial-state shift. A defect's cell is aligned with the perfect one on the levels of the half of the atoms that lie furthest from the defect. The atoms described are any hydroxyl's O, the nearest metal to any H on metal and, where electrons are trapped, the nearby metal or pair of metals whose spheres gain most s electrons in r²SCAN. Beside an H, those must also match the metals that hold the electrons in our DFT code. If that leaves no O or no metal, the most changed one is added, which is that within 4 Å whose 1s level the defect moves most, up or down. In, Ga and Zn count as bonded to O within 2.65, 2.35 and 2.5 Å, and to H within 2.45, 2.2 and 2.25, and H to O within 1.3.", "film's_making": "The film is modelled by 8 cubic, periodic and stoichiometric cells of 168 atoms, with no surface and no hydrogen of their own. A learned potential cooled each from a melt, at 10 K/ps from 1,900 to 700 K, in a swollen box that it then released, which left it less dense, with wider voids. r²SCAN relaxed the cells to zero pressure, though a cube keeps a shear stress of about 1 GPa, and aged them: it put a vacancy (neutral, and +2) or a proton at each O, or a hydride beside each metal atom, relaxed, undid that and relaxed again, and kept any form that was over 0.04 eV lower with no O–O or metal–metal bond. A wider search can still find lower ones. A sputtered or ALD film isn't made so, and its structure may differ.", "known_errors": "An initial-state shift can have the wrong sign beside a defect: in our first 450 or so defects, r²SCAN's hole added 0.4 to 1.0 eV at a hydroxyl, and took 0.3 to 1.0 eV from a metal with trapped electrons, 0.2 ± 0.1 from a hydride's metal and 0.1 ± 0.2 from an O beside a vacancy. Beside a charged defect that was alone, with no free carriers, the shifts would be roughly 0.2 eV higher for each positive charge and lower for each negative one, which can be 100% of them, and that isn't added. The few drawn atoms leave the zero of the shifts with a hole unsure by about 0.04 eV, or 8% of a shift of 0.5 eV. In five defects' cells, a cutoff of 600 eV or four k-points moved r²SCAN's shifts by at most 0.01 eV, or 2% of their mean size. Between gases, such shifts were within about 5% of those of PySCF with all electrons, though each metal had only two or three gases. No larger cell was tried, and no second code has repeated a film.", "lab_check": "Against hydroxyls' measured O 1s shifts in eight crystalline hydroxides and oxyhydroxides, r²SCAN's were 14% (0.16 eV) off on average, mostly too small, which passes our bar of 25%. LAK's and HSE06's were 12% off. In amorphous InGaZnO₄, ZnGa₂O₄ and ZnAl₂O₄, seven separations of O 1s from a metal's line, less the same in that metal's own oxide, were 92% (0.23 eV) off in r²SCAN, which misses that bar, though the sources themselves scatter by 0.1 to 0.3 eV. The shifts of metal–metal bonds in GaSe and InSe had the right sign and were 33% too small, but are too few for a test. No shift at a vacancy or a hydride was checked.", "series": "XPS shifts: single H atoms in oxygen vacancies in amorphous InGaZnO₄ of low density (5.53 g/cm³)", "cell": {"name": "cell 5, site 166", "atoms_with_no_defect": "In24 Ga24 Zn24 O96", "side_Å": 13.09, "film's_density_g/cm³": 5.53}, "charge": "+1", "hydrogen_is": "H on metal", "metals_about_the_vacant_site_in_the_perfect_film": "GaZn3", "atoms_within_4_Å_of_the_defect_or_described_below,_by_their_numbers_in_this_cell,_xyz_in_Å": "the vacant site: 0.04 -0.24 -0.30; H 167: 0.00 0.00 0.00; Ga 43: 0.66 -0.42 1.53; Zn 57: -0.86 1.47 0.51; O 116: 0.16 1.26 2.32; Zn 59: 0.97 1.18 -2.34; O 120: 2.50 0.21 0.88; O 145: -1.14 -1.02 2.24; O 79: -2.69 0.71 0.26; O 97: 0.25 -0.28 -3.31; Zn 69: -2.81 -0.97 1.09; O 163: 1.91 2.33 -1.05; O 157: 1.70 -1.71 2.36; O 136: -1.03 3.22 -0.07; Zn 52: -0.27 -3.34 -1.72; O 112: 1.57 -2.78 -2.12; O 141: 0.17 -3.72 0.08; Ga 37: 2.99 1.92 0.39; O 144: -2.44 1.07 -2.72; Zn 62: 2.09 -3.39 -0.36; Ga 36: 1.76 -1.51 -3.39; O 110: 2.70 0.18 -2.92; Zn 53: -1.62 -0.51 -3.71; O 77: -1.55 -2.56 -2.94; In 4: -1.45 0.65 3.58; Ga 34: -3.61 0.74 -1.41; Ga 39: 3.39 -1.32 1.53", "atoms": [{"line": "O 1s of atom 112", "is": "the most changed O within 4 Å", "neighbours_(and_how_many_O_each_metal_has)": "Ga at 1.81 Å (5 O), Zn at 1.93 Å (4 O), Zn at 1.96 Å (4 O)", "from_the_defect_Å": 3.48, "in_the_perfect_film": "Ga at 1.83 Å (5 O), Zn at 1.96 Å (4 O), Zn at 2.03 Å (4 O), Zn at 2.23 Å (4 O)", "moved_from_there_Å": 0.25, "initial-state_shift_in_r²SCAN_eV": -0.82, "of_which_the_change_from_the_perfect_film_eV": -0.35, "shift_with_the_hole_eV": {"r²SCAN": -0.81, "LAK": -0.82, "HSE06": -0.88}}, {"line": "Ga 2p of atom 43", "is": "the nearest metal to an H on metal", "neighbours": "O at 1.86, 1.91, 2.02 and 2.05 Å; H at 1.72 Å; nearest metal Zn at 2.63 Å", "from_the_defect_Å": 1.72, "in_the_perfect_film": "O at 1.86, 1.91, 1.91, 2.06 and 2.07 Å; nearest metal Zn at 2.71 Å", "moved_from_there_Å": 0.1, "initial-state_shift_in_r²SCAN_eV": 0.48, "of_which_the_change_from_the_perfect_film_eV": 0.32, "shift_with_the_hole_eV": {"r²SCAN": 0.28, "LAK": 0.3, "HSE06": 0.3}}], "other_atoms_within_4_Å": {"columns": "the atom (and its neighbours), its distance from the defect in Å, its initial-state shift in r²SCAN, and the change in that from the perfect film, in eV", "rows": ["Zn 57 (3 O and 1 H, was 4 O) 1.78 0.94 0.49", "O 116 (InGaZn2) 2.64 0.39 0.07", "Zn 59 (4 O, was 5 O) 2.65 0.34 0.20", "O 120 (Ga3) 2.66 0.06 0.17", "O 145 (InGaZn2) 2.71 0.09 0.08", "O 79 (InGaZn2) 2.80 0.78 0.02", "O 97 (GaZn2, was GaZn3) 3.02 -0.61 0.11", "Zn 69 (3 O) 3.16 1.06 -0.04", "O 163 (InGaZn) 3.19 0.26 0.10", "O 157 (Ga2Zn) 3.38 0.27 0.14", "O 136 (In2Zn) 3.39 -0.18 0.10", "Zn 52 (4 O) 3.43 -0.06 -0.03", "O 141 (InZn2) 3.50 -0.46 0.25", "Ga 37 (4 O) 3.58 0.08 0.09", "O 144 (Ga2Zn) 3.70 0.31 0.00", "Zn 62 (4 O) 3.76 -0.27 -0.03", "Ga 36 (5 O) 3.76 -0.45 -0.10", "O 110 (InGa2Zn) 3.76 0.02 -0.13", "Zn 53 (5 O) 3.80 -0.24 0.05", "O 77 (InZn3) 3.86 0.46 0.05", "In 4 (5 O) 3.92 0.02 0.00", "Ga 34 (4 O) 3.94 0.35 0.01", "Ga 39 (4 O) 3.95 0.06 0.03"]}, "initial-state_shifts_in_r²SCAN_of_the_cell's_95_O": {"mean_change_from_the_perfect_film_of_the_13_within_4_Å_eV": 0.05, "greatest_eV": {"here": 0.94, "at_the_same_sites_in_the_perfect_film": 0.98}, "number_over_+0.8_eV": {"here": 3, "at_the_same_sites_in_the_perfect_film": 4}}, "rough_addition_to_the_shifts_beside_the_defect_if_it_were_alone,_with_no_background_or_free_carriers,_as_a_point_charge_in_the_film's_calculated_static_permittivity_eV": 0.23, "mean_seconds_for_one_hole_on_16_vCPUs,_with_the_last_two_starting_from_r²SCAN's_orbitals": {"the start in PBEsol": 274, "r²SCAN": 407, "LAK": 424, "HSE06": 2452}, "run_times": ["r²SCAN ground state, with core levels and field gradients, in VASP, 2 runs (168 atoms): 560 to 653 s each on 16 vCPUs (Intel Xeon).", "single points with a core hole in r²SCAN, then LAK, then HSE06, in VASP, 2 runs (168 atoms): 3,542 to 3,575 s each on 16 vCPUs (Intel Xeon).", "LAK ground state, with core levels and field gradients, in VASP (168 atoms): 680 s on 16 vCPUs (Intel Xeon).", "HSE06 ground state, with core levels and field gradients, in VASP (168 atoms): 3,499 s on 16 vCPUs (AMD EPYC)."]}